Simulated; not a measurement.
{"what": "Modifying a surface, as before an etch: added S, on bare NiSi(010), in the setting Pnma, whose b is the shortest axis", "coverage": "4 S atoms in the cell, which is 3.5 per nm², or 1 for each (1×1) cell of the unreconstructed face", "series": "The coverage changes, through 1, 4, 8, 12 and 16 in the cell.", "method": "Plane-wave PAW DFT in our DFT code, with a smooth cutoff centred on 570 eV, a shifted 3×3 mesh, a dipole correction, and Gaussian smearing of 0.2 eV, extrapolated to zero. Slabs and gases were relaxed in r²SCAN+rVV10. RPBE and rev-vdW-DF2 are single points on the r²SCAN+rVV10 structures and lattice, and of those only rev-vdW-DF2 has dispersion. The cell keeps the untreated lattice, so a modified layer can be strained. Energies have no zero-point, thermal or spin–orbit terms, and none is a barrier. Each slab's energy had a search for lower electronic states, spin-polarised ones included. Each gas is the lowest of a few shapes, in each functional's own lowest spin, which needn't be the measured ground state.", "starting_surface": "Ni₄₀Si₄₀, over 112.9 Å². The slab was cut from the bulk crystal, with 5 atomic layers. The lowest 2 are held at the bulk's places. This five-layer slab takes a (1×2) distortion of up to 0.5 Å, which is calculated and not a measured one, and an adsorbate can change it.", "search": "Basin hopping with short anneals, on the learned potentials PET-MAD-XS and PET-MAD-S (1.6), which have no spin, tried 6,848 structures, with the added atoms on the surface, in its bonds and beneath it. From the lowest, 200 more were tried on another learned potential. The lowest structures with other added elements were also tried here, first on a learned potential. The surface's own atoms could move, but none was added or lost. A structure didn't count if a molecule had come off, if two like added atoms had bonded, if one lay among the held atoms, or if it stood over 6 Å above the starting top. DFT calculated 17 of them and relaxed 7, with PET-MAD-S choosing the optimiser's steps. DFT ranked them without spin, apart from the few that had a search for lower states, and then tried 8 of the others again with spin. The lowest in this cell needn't be the real surface's form, nor one that it can reach.", "known_errors": "This surface's values haven't been checked against measurements. On elemental metals, r²SCAN+rVV10 overbound 14 measured adatoms by a mean 12% of their bonds (0.41 eV), and RPBE erred by 5%. Against nine measured enthalpies of reactions among main-group gases, the bare electronic energies were off by a mean 2% (0.16 eV) in r²SCAN+rVV10, 8% in RPBE, 5% in rev-vdW-DF2 and 2% in HSE06. Against four of tungsten's fluorides, which also lack spin–orbit coupling, r²SCAN+rVV10 overbound by a mean 7% (0.9 eV). Removal energies haven't been checked against measurements, and aren't etch rates. They can jump by several eV between coverages, with how well the hole heals. Of about 1,600 whose remaining atoms another calculation also reached, a fifth were over 10% lower with the rest in its lowest known form. RPBE's removal energies can be far below the others'. In one test each on Si, TiN and HfO₂, relaxing the slabs in RPBE at its own volume raised them by 1, 5 and 19% (up to 0.65 eV), which closed under a fifth of that difference. A second search, twice as hard and from another seed, ended over 0.05 eV a cell above or below the first in 3 of 78 plain overlayers, and in 33 of 76 rebuilt layers. Those 33 differed by a median 3% of the mean reaction energy (0.04 eV), and four by over 10%. On the same structures and one k-point, VASP differed from our DFT code by a mean 0.7% in both 173 reaction energies (0.01 eV) and 100 removal energies (0.03 eV). Lower structures can still have been missed. A rebuilt layer's shift of levels depends on the structure that its search ended in, which all the methods share. In 76 such layers a second search moved it by a mean 22% (0.24 eV) in r²SCAN+rVV10, and by up to 2 eV, with a change of sign. It moved 78 plain overlayers' shifts by a mean 4%, and seven of those by 0.05 to 0.5 eV.", "lowest_structure_in_r²SCAN+rVV10": "Back bonds broken in the cell: 4. Added atoms that lie beneath a neighbour: 0.", "reaction_energies_eV (negative is downhill)": [{"reaction": "1/2 S₂(g) → S(surface)", "mean_from_the_starting_surface": {"r²SCAN+rVV10": -2.85, "RPBE": -2.13, "rev-vdW-DF2": -2.64}, "methods_on_its_sign": "they agree", "mean_from_1_to_4_in_the_cell": {"r²SCAN+rVV10": -2.86, "RPBE": -2.2, "rev-vdW-DF2": -2.63}}, {"reaction": "S(g) → S(surface)", "mean_from_the_starting_surface": {"r²SCAN+rVV10": -5.27, "RPBE": -4.48, "rev-vdW-DF2": -5.1}, "methods_on_its_sign": "they agree"}, {"reaction": "H₂S(g) → S(surface) + H₂(g)", "mean_from_the_starting_surface": {"r²SCAN+rVV10": -2.03, "RPBE": -1.37, "rev-vdW-DF2": -1.87}, "methods_on_its_sign": "they agree"}], "taking_off_an_atom": {"about": "The energy to take one atom of the surface into the gas, alone or with ligands from within 5 Å. PET-MAD-S ranked up to 12 unlike atoms that have enough within that reach, mostly with only their own and the nearest others, and DFT relaxed what the easiest of those left behind. That had no further search, so each value is an upper bound on its reaction's energy in this cell. A lone atom was taken from a modified site. Bonds and moves are net changes, since a like atom can drop into the hole. Only these products were tried.", "from_this_surface": [{"leaves_as": "Ni(g)", "its_unpaired_electrons_in_r²SCAN+rVV10": 2, "energy_eV": {"r²SCAN+rVV10": 6.15, "RPBE": 5.32, "rev-vdW-DF2": 6.13}, "methods_on_the_sign": "they agree", "bonds_cut": {"Ni–Si": 4, "Ni–S": 1}, "atoms_tried": 1, "largest_move_of_the_rest_Å": 0.4}, {"leaves_as": "SiS(g)", "its_unpaired_electrons_in_r²SCAN+rVV10": 0, "energy_eV": {"r²SCAN+rVV10": 5.17, "RPBE": 3.74, "rev-vdW-DF2": 4.6}, "methods_on_the_sign": "they agree", "bonds_cut": {"Ni–Si": 4, "Ni–S": 1, "Si–S": 1}, "its_ligands": "It had 1 of its 1 ligand already.", "atoms_tried": 3, "largest_move_of_the_rest_Å": 0.19}], "from_the_starting_surface": [{"leaves_as": "Ni(g)", "its_unpaired_electrons_in_r²SCAN+rVV10": 2, "energy_eV": {"r²SCAN+rVV10": 5.79, "RPBE": 5.2, "rev-vdW-DF2": 5.89}, "methods_on_the_sign": "they agree", "bonds_cut": {"Ni–Si": 4}, "atoms_tried": 3, "largest_move_of_the_rest_Å": 0.39, "with_the_rest_in_its_lowest_known_form": {"about": "Another calculation reached a lower structure of the remaining atoms, by taking NiO off the surface with added O (1 in the cell). Getting there from this one may take several hops, which weren't calculated.", "energy_eV": {"r²SCAN+rVV10": 5.63, "RPBE": 5.11, "rev-vdW-DF2": 5.75}}}]}, "the_modified_layer": {"about": "All in r²SCAN+rVV10, as means over each group. For the surface's own atoms, two numbers are the values before and after the modification. Bonds are judged by distance. A back bond joins two of the starting surface's atoms, other than H and terminal groups, and counts as broken once it's 25% longer or another atom has gone into it. ICOHP (more negative for a stronger covalent bond, and not a bond energy) and the bond order ICOBI come from our DFT code's own, still provisional projection, and compare only between bonds of the same elements. Bader's charges are left out where their basins are in doubt. Löwdin's depend on the projection, and show only trends.", "added_atoms": [{"atoms": "4 S, bonded to 1 Ni and 2 Si", "height_over_those_Å": 1.45, "Bader_charge_e": -1.18, "Löwdin_charge_e": -0.19, "S–Ni": {"length_Å": 2.431, "ICOHP_eV": -1.31, "ICOBI": 0.24}, "S–Si": {"length_Å": 2.224, "ICOHP_eV": -5.57, "ICOBI": 0.8}}], "lowest_and_highest_added_atom_over_the_starting_top_Å": [1.45, 1.45], "mean_distance_to_the_nearest_like_added_atom_Å": {"S": 5.09}, "the_surface's_atoms": [{"atoms": "4 Ni, bonded to 1 S of the added atoms", "rise_Å": 0.01, "Bader_charge_e": [-0.41, -0.39], "change_of_Löwdin_charge_e": 0.02, "back_bonds_an_atom": {"before": 4.5, "kept": 4.0, "broken": 0.5}, "kept_back_bonds": {"to": "Si", "length_Å": [2.285, 2.253], "ICOHP_eV": [-2.15, -2.18], "ICOBI": [0.354, 0.352]}}, {"atoms": "8 Si, bonded to 1 S of the added atoms", "rise_Å": 0.04, "Bader_charge_e": [0.29, 0.88], "change_of_Löwdin_charge_e": 0.18, "back_bonds_an_atom": {"before": 5.0, "kept": 4.5, "broken": 0.5}, "kept_back_bonds": {"to": "Ni, Si", "length_Å": [2.365, 2.343], "ICOHP_eV": [-2.22, -2.18], "ICOBI": [0.362, 0.339]}}], "broken_back_bonds_in_the_cell": 4}, "levels_eV": {"work_function_before_and_after": {"r²SCAN+rVV10": [4.78, 4.96], "RPBE": [4.55, 4.73], "rev-vdW-DF2": [4.87, 5.03]}, "its_change": {"r²SCAN+rVV10": 0.17, "RPBE": 0.19, "rev-vdW-DF2": 0.16}}, "other_structures": {"others_that_r²SCAN+rVV10_relaxed_to_within_0.01_to_0.2_eV_a_cell": 2, "some_with_other_sites_or_bonds (which needn't be the next lowest)": [{"r²SCAN+rVV10_energy_above_this_one_eV_a_cell": 1.58, "added_atoms": "4 S bonded to 2 Ni and 1 Si. Broken bonds of the surface's own: 0."}]}, "structure": {"about": "Relaxed in r²SCAN+rVV10, in Cartesian Å, and without its 32 deepest atoms.", "cell": [[10.179, 0.0, 0.0], [0.0, 11.095, 0.0], [0.0, 0.0, 26.0]], "added": ["S 2.53 0.88 10.07", "S 7.62 0.88 10.07", "S 10.17 7.44 10.07", "S 5.08 7.44 10.07"], "others": ["Si 1.62 7.94 8.66", "Si 6.71 7.94 8.66", "Si 9.25 0.38 8.66", "Si 4.16 0.38 8.66", "Si 1.68 2.36 8.63", "Si 6.77 2.36 8.63", "Si 9.32 5.97 8.63", "Si 4.23 5.97 8.63", "Ni 2.42 10.06 8.57", "Ni 7.51 10.06 8.57", "Ni 10.06 9.36 8.57", "Ni 4.97 9.36 8.57", "Ni 2.50 4.49 8.45", "Ni 7.59 4.49 8.45", "Ni 10.13 3.83 8.45", "Ni 5.04 3.83 8.45", "Ni 0.06 1.66 7.09", "Ni 7.69 6.66 7.09", "Ni 5.15 1.66 7.09", "Ni 2.60 6.66 7.09", "Si 3.46 3.15 7.01", "Si 8.55 3.15 7.01", "Si 0.91 5.18 7.01", "Si 6.00 5.18 7.01", "Si 0.91 10.59 7.00", "Si 6.00 10.59 7.00", "Si 8.54 8.83 6.99", "Si 3.45 8.83 6.99", "Ni 2.59 1.02 6.88", "Ni 0.04 7.31 6.88", "Ni 7.68 1.02 6.88", "Ni 5.13 7.31 6.88", "Ni 5.03 3.82 5.39", "Ni 10.12 3.82 5.39", "Ni 7.58 4.50 5.39", "Ni 2.49 4.50 5.39", "Si 1.67 7.87 5.33", "Si 6.76 7.87 5.33", "Si 9.31 0.45 5.33", "Si 4.22 0.45 5.33", "Ni 5.04 9.36 5.32", "Ni 10.13 9.36 5.32", "Ni 7.59 10.05 5.32", "Ni 2.50 10.05 5.32", "Si 1.60 2.32 5.31", "Si 6.69 2.32 5.31", "Si 4.14 6.00 5.31", "Si 9.23 6.00 5.31"]}, "run_times": ["r²SCAN+rVV10 relaxation of the starting surface in our DFT code, with other functionals' single points (80 atoms): 3,146 s on 16 vCPUs (Intel Xeon).", "r²SCAN+rVV10 relaxations of a gas in our DFT code, with other functionals' single points, 6 runs (1 to 3 atoms): 29 to 671 s each on 8 vCPUs (AMD EPYC).", "relaxations with the treatment undone, on the learned potential PET-MAD-S (1.6): 111 s on 32 vCPUs (Intel Xeon).", "r²SCAN+rVV10 relaxations of the surfaces that products leave behind, in our DFT code, with other functionals' single points, 2 runs (79 to 82 atoms): 815 to 1,884 s each on 32 vCPUs (AMD EPYC, Intel Xeon).", "basin hopping on the learned potentials PET-MAD-XS and PET-MAD-S (1.6), 2 runs (84 atoms): 1,195 to 1,311 s each on 16 vCPUs (AMD EPYC).", "random changes to structures, with no calculation: 8 s on 4 vCPUs (AMD EPYC).", "relaxations with a learned potential, and not DFT, 2 runs (84 atoms): 1 to 21 s each on one shared H100.", "r²SCAN+rVV10 relaxations of a coverage's candidates in our DFT code, with other functionals' single points, 2 runs (84 atoms): 2,850 to 3,137 s each on 32 vCPUs (Intel Xeon)."]}